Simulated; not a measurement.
{"formula": "CuInZrTe2Se", "space_group": "Cmcm", "property": "electronic permittivity and Born charges", "method": {"name": "HSE06 perturbation theory, with the ions held, on the structure from r²SCAN+rVV10", "program": "dft", "known_error": "In our tests of HSE06 on 19 crystals without moments, the electronic permittivity was typically 2% from the measured one, and at worst 35% too low."}, "notes": ["HSE06, or a U, can also open a gap in a crystal that is really a metal, and an insulator's response then doesn't apply to it.", "The structure's stability wasn't tested in HSE06.", "The remaining notes are on the crystal's structure and ground state.", "The ground state's two gaps alone don't show whether spin–orbit coupling has inverted the bands.", "r²SCAN+rVV10 puts Cu's and Ag's filled d levels too high, so such a compound's gap is typically 0.6 to 1.1 eV too narrow, and can close."], "caution": "Some of these results are doubtful; see the notes after them.", "values": {"electronic_permittivity": null, "refractive_index": null, "principal_refractive_indices": null, "birefringence": null, "reflectance_below_the_gap": null, "electronic_polarisability_Å3_per_formula_unit": null, "electronic_permittivity_tensor": null, "born_charges_e": null}, "structure": {"cell": {"a": 3.981, "b": 14.814, "c": 10.257}, "sites": [["Cu", "4c", 0, 0.4701, 0.25], ["In", "4c", 0, 0.7334, 0.25], ["Zr", "4a", 0, 0, 0], ["Te", "8f", 0, 0.361, 0.0542], ["Se", "4c", 0, 0.0653, 0.25]], "relaxed_in": "r²SCAN+rVV10", "starting_structure": "a calculated one from the Open Quantum Materials Database"}, "ground_state": {"method": "r²SCAN+rVV10", "program": "dft", "energy_above_hull_meV_per_atom": 61, "magnetic_order": "none"}, "notes_on_the_results": {"notes": ["The numbers that follow are only as calculated, and are too unsure to count as results. The response to a field didn't converge with the k-points of our usual mesh, and no finer one was run. In HSE06 the least direct gap is under our limit of 0.3 eV, below which the response to a field may not be converged.", "Electronic permittivity ε∞, with the ions held: 16.63 along a, 16.90 along b and 18.72 along c, with a mean of 17.42. Well below the gap and above the vibrations, the mean gives a refractive index of 4.173, and the birefringence is 0.249.", "Born charges in e, as means over directions: Cu +0.27 (principal values −0.24, +0.40 and +0.65), In +2.81 (principal values +2.34, +2.49 and +3.60), Zr +7.29 (principal values +4.51, +8.07 and +9.31), Te −3.51 (principal values −5.26, −3.60 and −1.66), Se −3.36 (principal values −6.16, −2.38 and −1.54).", "The crystal has no gap in r²SCAN+rVV10, and a separate run found one of 0.13 eV in HSE06. Band gap in HSE06, with spin–orbit coupling: 0.07 eV, against 0.13 eV without it.", "Where the gap without exact exchange is narrow or closed, as it is here, HSE06's electronic permittivity can be far off."]}, "run_times": {"this_property": ["HSE06 single point (12 atoms, 48 k-points): 40 s on 16 vCPUs (Intel Xeon).", "HSE06 DFPT permittivity and Born charges with their ground state (12 atoms, 48 k-points): 22 min on 32 vCPUs (AMD EPYC).", "Together these used 12 vCPU-hours."]}}